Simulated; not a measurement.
{"formula": "Pd3Pt4Sb", "space_group": "I4/mmm", "property": "Mössbauer parameters", "of": {"nucleus": "121Sb"}, "method": {"name": "r²SCAN", "program": "dft", "known_error": "In our tests its isomer shifts missed 16 measured ones by 0.5 mm/s on average, and its quadrupole couplings missed 83 measured ones of various elements, three of them Sb's, by 10% in the median."}, "notes": ["The parameters are for atoms at rest. Velocities are for the γ ray of 37.13 keV. The coupling is eQVzz, for the ground level's tabulated quadrupole moment Q of −543 mb (Stone, IAEA, INDC(NDS)-0833, 2021).", "The isomer shift is against InSb, from the density at the nucleus by a straight line that is fitted to the measured shifts of 16 sites. In our tests that line put InSb itself at +0.47 mm/s, and not at zero. How well it ranks similar crystals hasn't been tested.", "Spin–orbit coupling is left out, which can move the gradients at and beside Pt and Sb. In our tests it moved some heavy elements' by next to nothing, and Bi's in Bi₂Se₃ by over half."], "values": {"sites": {"Sb": {"isomer_shift_mm_per_s": 1.45, "quadrupole_coupling_mm_per_s": 0.94, "Vzz_1e21_V_per_m2": -2.14, "asymmetry": 0, "Vzz_axis": "along c"}}}, "structure": {"cell": {"a": 4.015, "c": 15.587}, "sites": [["Pd", "2a", 0, 0, 0], ["Pd", "4e", 0, 0, 0.2486], ["Pt", "8g", 0, 0.5, 0.1256], ["Sb", "2b", 0, 0, 0.5]], "relaxed_in": "r²SCAN", "starting_structure": "a calculated one from the Alexandria database"}, "ground_state": {"method": "r²SCAN", "program": "dft", "energy_above_hull_meV_per_atom": 54, "magnetic_order": "none"}, "notes_on_the_results": {"notes": ["By Löwdin's projections, Sb's valence shell holds 1.60 s and 3.09 p electrons, of which the p orbital along the axis of Vzz holds 1.05 electrons, and the two across it 1.02 each on average. These counts move charge from anions to cations, so they compare only between sites with like neighbours, and to about 0.03 electron. In our tests an imbalance of under 0.2 electron followed the gradient poorly. In a few test crystals an s electron was worth about −19 mm/s of shift, and a p electron +1."]}, "run_times": {"this_property": ["r²SCAN single point with electric field gradients (8 atoms, 3,087 k-points): 9 s on 16 vCPUs (AMD EPYC).", "r²SCAN single point with electric field gradients (8 atoms, 1,600 k-points): 28 s on 4 vCPUs (AMD EPYC).", "r²SCAN single point (8 atoms, 800 k-points): 26 s on 4 vCPUs (AMD EPYC).", "Together these used 6.0 vCPU-minutes."]}}